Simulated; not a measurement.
{"material": "RuAl(110) on V-ended V₂AlC(0001) (211 MAX structure)", "family": "metal films on ceramics with which they would react", "design": {"metal": "RuAl(110)", "substrate": "V2AlC(0001):V"}, "interface": "RuAl(110) on V-ended V₂AlC(0001) (211 MAX structure)", "metal_structure": "caesium chloride", "model": "A clean film on a clean face, at 0 K. It is strained to a common cell with at least six of its atoms to a layer, and never to a smaller one or a multiple of that, even where the two lattices match, so it usually meets the face at many different sites. The work of adhesion is the work to part them, or twice the metal's surface energy if that is less. The contact angle follows from it by the Young–Dupré equation.", "method": "r²SCAN+rVV10 with PAW at 450 eV, in the DFT code. The learned potential PET-MAD searched for the face's reconstruction and the film's placing, and DFT relaxed the lowest that it found, with the ceramic's lower half held and the film's outer layers rigid. There is no dipole correction. Each material's crystal and surface energy, and an insulator's band edges, were calculated once beforehand, and aren't among this design's timed runs.", "check_against_measurements": {"summary": "This method failed its check. On 45 pairs that would react, changes in the work of adhesion were 1.3 J/m² from those of liquid drops, mostly read at second hand, where 0.45 was allowed and predicting none gives 0.94. Under half of the large changes had the right sign. The drops' works were divided by 0.78, for temperature. A real drop lies on the products of its reaction, while this film lies on the unreacted crystal. The angle was not scored, and the height and any barrier are unchecked.", "properties": {}}, "warnings": ["This face's ending names its highest atoms, or an ionic crystal's highest cation, which needn't make up its whole outer plane.", "The film is perfectly ordered, and none of its elements is let gather at a face. Its contact angle is only formal."], "work_of_adhesion_J_per_m2": 5.27, "work_to_part_J_per_m2": 5.27, "work_to_part_before_sides_relax_J_per_m2": 5.62, "work_to_part_by_PET_MAD_J_per_m2": 4.99, "given_back_as_sides_relax_J_per_m2": {"film": 0.23, "ceramic": 0.13}, "contact_angle_degrees": 18, "metal_surface_energy_J_per_m2": 2.7, "ceramic_surface_energy_mean_of_both_faces_J_per_m2": 2.72, "first_layer_above_highest_ceramic_atom_angstrom": 2.24, "first_layer_to_nearest_ceramic_atom": {"Al–Al": {"least_angstrom": 6.86, "mean_angstrom": 6.9, "film_atoms": 6, "film_atoms_near_the_least": 6, "near_means_within_angstrom": 0.35}, "Al–V": {"least_angstrom": 2.55, "mean_angstrom": 2.67, "film_atoms": 6, "film_atoms_near_the_least": 6, "near_means_within_angstrom": 0.35}, "Al–C": {"least_angstrom": 3.54, "mean_angstrom": 3.67, "film_atoms": 6, "film_atoms_near_the_least": 6, "near_means_within_angstrom": 0.35}, "Ru–Al": {"least_angstrom": 6.62, "mean_angstrom": 6.64, "film_atoms": 6, "film_atoms_near_the_least": 6, "near_means_within_angstrom": 0.35}, "Ru–V": {"least_angstrom": 2.28, "mean_angstrom": 2.42, "film_atoms": 6, "film_atoms_near_the_least": 6, "near_means_within_angstrom": 0.35}, "Ru–C": {"least_angstrom": 3.33, "mean_angstrom": 3.41, "film_atoms": 6, "film_atoms_near_the_least": 6, "near_means_within_angstrom": 0.35}}, "in_the_top_angstrom_of_a_cell_of_the_bare_face": "1 V", "area_angstrom2": 71.8, "film_principal_strains": [-0.0127, -0.0326], "angle_as_laid_between_film_shortest_in_plane_bond_and_face_shortest_repeat_degrees": 19.1, "k_mesh": [5, 2, 1], "crystals": ["V₂AlC is indexed in P63/mmc, with a = 2.880 Å, c = 13.098 Å, as DFT relaxed it. It started from the Materials Project's entry mp-1025497, which PET-MAD relaxed first.", "RuAl is indexed in Pm-3m, with a = 2.977 Å, as DFT relaxed it. It started from the Crystallography Open Database's entry 1527371, which PET-MAD relaxed first."], "structure_relaxed_by_PET_MAD": {"cell_angstrom": [[-0.0, 4.988, 0.0], [-14.4, 0.0, 0.0], [0.0, 0.0, 30.71]], "elements": ["Al", "Al", "Al", "Al", "Al", "Al", "Al", "Al", "Al", "Al", "V", "V", "V", "V", "V", "V", "V", "V", "V", "V", "C", "C", "C", "C", "C", "C", "C", "C", "C", "C", "V", "V", "V", "V", "V", "V", "V", "V", "V", "V", "Al", "Al", "Al", "Al", "Al", "Al", "Al", "Al", "Al", "Al", "V", "V", "V", "V", "V", "V", "V", "V", "V", "V", "C", "C", "C", "C", "C", "C", "C", "C", "C", "C", "V", "V", "V", "V", "V", "V", "V", "V", "V", "V", "Al", "Al", "Al", "Al", "Al", "Al", "Ru", "Ru", "Ru", "Ru", "Ru", "Ru", "Al", "Al", "Al", "Al", "Al", "Al", "Ru", "Ru", "Ru", "Ru", "Ru", "Ru", "Al", "Al", "Al", "Al", "Al", "Al", "Ru", "Ru", "Ru", "Ru", "Ru", "Ru", "Al", "Al", "Al", "Al", "Al", "Al", "Ru", "Ru", "Ru", "Ru", "Ru", "Ru"], "positions_angstrom": [[-11.519, 1.662, 5.5], [-12.959, 4.156, 5.5], [-8.639, 1.662, 5.5], [-10.079, 4.156, 5.5], [-5.759, 1.662, 5.5], [-7.199, 4.156, 5.5], [-2.879, 1.662, 5.5], [-4.319, 4.156, 5.5], [-14.399, 1.662, 5.5], [-1.439, 4.156, 5.5], [-10.08, 0.832, 7.651], [-11.52, 3.326, 7.651], [-7.2, 0.832, 7.651], [-8.64, 3.326, 7.651], [-4.32, 0.832, 7.651], [-5.76, 3.326, 7.651], [-1.44, 0.832, 7.651], [-2.88, 3.326, 7.651], [-12.96, 0.832, 7.651], [-0.0, 3.326, 7.651], [-11.52, 4.988, 8.779], [-12.96, 2.494, 8.779], [-8.64, 4.988, 8.779], [-10.08, 2.494, 8.779], [-5.76, 4.988, 8.779], [-7.2, 2.494, 8.779], [-2.88, 4.988, 8.779], [-4.32, 2.494, 8.779], [-0.0, 4.988, 8.779], [-1.44, 2.494, 8.779], [-11.52, 1.663, 9.905], [-12.96, 4.157, 9.905], [-8.64, 1.663, 9.905], [-10.08, 4.157, 9.905], [-5.76, 1.663, 9.905], [-7.2, 4.157, 9.905], [-2.88, 1.663, 9.905], [-4.32, 4.157, 9.905], [0.0, 1.663, 9.905], [-1.44, 4.157, 9.905], [-10.081, 0.824, 12.073], [-11.522, 3.316, 12.071], [-7.202, 0.835, 12.078], [-8.643, 3.323, 12.078], [-4.326, 0.836, 12.079], [-5.764, 3.331, 12.082], [-1.453, 0.838, 12.064], [-2.892, 3.331, 12.069], [-12.961, 0.821, 12.065], [-0.002, 3.325, 12.066], [-11.525, 1.619, 14.249], [-12.948, 4.138, 14.235], [-8.643, 1.657, 14.272], [-10.102, 4.149, 14.258], [-5.764, 1.673, 14.271], [-7.203, 4.167, 14.266], [-2.884, 1.687, 14.255], [-4.325, 4.172, 14.279], [-0.011, 1.652, 14.222], [-1.453, 4.167, 14.226], [-11.52, 4.964, 15.432], [-12.968, 2.444, 15.331], [-8.651, 4.991, 15.369], [-10.102, 2.476, 15.357], [-5.76, 4.985, 15.402], [-7.218, 2.501, 15.396], [-2.89, 5.023, 15.371], [-4.308, 2.53, 15.397], [-0.027, 4.969, 15.325], [-1.42, 2.51, 15.356], [-10.063, 0.836, 16.525], [-11.542, 3.251, 16.506], [-7.18, 0.824, 16.548], [-8.683, 3.354, 16.494], [-4.353, 0.91, 16.517], [-5.793, 3.292, 16.51], [-1.452, 0.834, 16.496], [-2.798, 3.382, 16.514], [-13.022, 0.781, 16.503], [0.04, 3.312, 16.473], [-12.781, 3.982, 18.857], [-10.354, 5.586, 19.044], [-15.17, 7.193, 18.872], [-19.98, 3.875, 19.012], [-17.562, 5.436, 18.909], [-22.369, 7.175, 18.862], [-12.676, 6.499, 18.674], [-10.333, 3.122, 18.632], [-15.19, 4.695, 18.587], [-19.992, 6.338, 18.676], [-17.67, 2.921, 18.704], [-22.36, 4.68, 18.648], [-13.98, 5.554, 20.916], [-11.555, 7.24, 20.973], [-16.362, 3.864, 20.929], [-21.17, 5.533, 20.951], [-18.792, 7.174, 20.987], [-23.574, 3.89, 20.958], [-11.589, 4.732, 20.966], [-23.55, 6.387, 20.991], [-13.97, 3.058, 20.946], [-18.76, 4.692, 20.984], [-16.367, 6.363, 20.946], [-21.189, 3.041, 20.984], [-12.771, 3.877, 23.105], [-10.371, 5.54, 23.105], [-15.171, 7.202, 23.105], [-19.971, 3.877, 23.105], [-17.571, 5.54, 23.105], [-22.37, 7.202, 23.105], [-12.771, 6.371, 23.105], [-10.371, 3.045, 23.105], [-15.17, 4.708, 23.105], [-19.97, 6.371, 23.105], [-17.57, 3.045, 23.105], [-22.37, 4.708, 23.105], [-13.971, 5.54, 25.21], [-11.571, 7.202, 25.21], [-16.371, 3.877, 25.21], [-21.17, 5.54, 25.21], [-18.771, 7.202, 25.21], [-23.57, 3.877, 25.21], [-11.571, 4.708, 25.21], [-23.57, 6.371, 25.21], [-13.971, 3.045, 25.21], [-18.77, 4.708, 25.21], [-16.37, 6.371, 25.21], [-21.17, 3.045, 25.21]]}, "structure_relaxed_by_DFT": {"cell_angstrom": [[-0.0, 4.988, 0.0], [-14.4, 0.0, 0.0], [0.0, 0.0, 30.71]], "elements": ["Al", "Al", "Al", "Al", "Al", "Al", "Al", "Al", "Al", "Al", "V", "V", "V", "V", "V", "V", "V", "V", "V", "V", "C", "C", "C", "C", "C", "C", "C", "C", "C", "C", "V", "V", "V", "V", "V", "V", "V", "V", "V", "V", "Al", "Al", "Al", "Al", "Al", "Al", "Al", "Al", "Al", "Al", "V", "V", "V", "V", "V", "V", "V", "V", "V", "V", "C", "C", "C", "C", "C", "C", "C", "C", "C", "C", "V", "V", "V", "V", "V", "V", "V", "V", "V", "V", "Al", "Al", "Al", "Al", "Al", "Al", "Ru", "Ru", "Ru", "Ru", "Ru", "Ru", "Al", "Al", "Al", "Al", "Al", "Al", "Ru", "Ru", "Ru", "Ru", "Ru", "Ru", "Al", "Al", "Al", "Al", "Al", "Al", "Ru", "Ru", "Ru", "Ru", "Ru", "Ru", "Al", "Al", "Al", "Al", "Al", "Al", "Ru", "Ru", "Ru", "Ru", "Ru", "Ru"], "positions_angstrom": [[-11.519, 1.662, 5.5], [-12.959, 4.156, 5.5], [-8.639, 1.662, 5.5], [-10.079, 4.156, 5.5], [-5.759, 1.662, 5.5], [-7.199, 4.156, 5.5], [-2.879, 1.662, 5.5], [-4.319, 4.156, 5.5], [-14.399, 1.662, 5.5], [-1.439, 4.156, 5.5], [-10.08, 0.832, 7.651], [-11.52, 3.326, 7.651], [-7.2, 0.832, 7.651], [-8.64, 3.326, 7.651], [-4.32, 0.832, 7.651], [-5.76, 3.326, 7.651], [-1.44, 0.832, 7.651], [-2.88, 3.326, 7.651], [-12.96, 0.832, 7.651], [-0.0, 3.326, 7.651], [-11.52, 4.988, 8.779], [-12.96, 2.494, 8.779], [-8.64, 4.988, 8.779], [-10.08, 2.494, 8.779], [-5.76, 4.988, 8.779], [-7.2, 2.494, 8.779], [-2.88, 4.988, 8.779], [-4.32, 2.494, 8.779], [-0.0, 4.988, 8.779], [-1.44, 2.494, 8.779], [-11.52, 1.663, 9.905], [-12.96, 4.157, 9.905], [-8.64, 1.663, 9.905], [-10.08, 4.157, 9.905], [-5.76, 1.663, 9.905], [-7.2, 4.157, 9.905], [-2.88, 1.663, 9.905], [-4.32, 4.157, 9.905], [0.0, 1.663, 9.905], [-1.44, 4.157, 9.905], [-10.076, 0.83, 12.054], [-11.519, 3.317, 12.056], [-7.196, 0.843, 12.057], [-8.638, 3.33, 12.059], [-4.322, 0.842, 12.057], [-5.756, 3.337, 12.061], [-1.446, 0.843, 12.046], [-2.888, 3.339, 12.053], [-12.956, 0.826, 12.047], [0.001, 3.33, 12.049], [-11.53, 1.628, 14.212], [-12.953, 4.148, 14.188], [-8.634, 1.67, 14.223], [-10.098, 4.15, 14.214], [-5.747, 1.686, 14.231], [-7.198, 4.183, 14.22], [-2.88, 1.7, 14.213], [-4.317, 4.188, 14.232], [-0.003, 1.66, 14.184], [-1.446, 4.179, 14.199], [-11.512, 4.968, 15.391], [-12.96, 2.451, 15.299], [-8.648, 5.0, 15.324], [-10.094, 2.49, 15.312], [-5.757, 5.001, 15.354], [-7.211, 2.52, 15.343], [-2.873, 5.033, 15.326], [-4.305, 2.543, 15.358], [-0.02, 4.98, 15.301], [-1.414, 2.526, 15.316], [-10.041, 0.862, 16.461], [-11.538, 3.255, 16.467], [-7.175, 0.845, 16.484], [-8.674, 3.373, 16.456], [-4.337, 0.91, 16.473], [-5.792, 3.316, 16.455], [-1.448, 0.862, 16.452], [-2.812, 3.381, 16.466], [-13.007, 0.78, 16.473], [0.062, 3.32, 16.432], [-12.787, 3.994, 18.77], [-10.354, 5.562, 18.978], [-15.168, 7.172, 18.814], [-19.973, 3.856, 18.958], [-17.56, 5.421, 18.836], [-22.388, 7.143, 18.783], [-12.682, 6.51, 18.633], [-10.337, 3.093, 18.577], [-15.2, 4.674, 18.527], [-20.001, 6.329, 18.56], [-17.651, 2.908, 18.651], [-22.359, 4.647, 18.597], [-13.98, 5.542, 20.855], [-11.545, 7.215, 20.917], [-16.359, 3.852, 20.869], [-21.162, 5.511, 20.883], [-18.796, 7.168, 20.922], [-23.581, 3.88, 20.895], [-11.595, 4.711, 20.885], [-23.543, 6.372, 20.914], [-13.965, 3.046, 20.869], [-18.758, 4.686, 20.897], [-16.367, 6.35, 20.868], [-21.196, 3.018, 20.901], [-12.77, 3.868, 23.02], [-10.37, 5.53, 23.02], [-15.17, 7.193, 23.02], [-19.97, 3.868, 23.02], [-17.57, 5.53, 23.02], [-22.37, 7.193, 23.02], [-12.77, 6.362, 23.02], [-10.37, 3.036, 23.02], [-15.17, 4.699, 23.02], [-19.97, 6.362, 23.02], [-17.57, 3.036, 23.02], [-22.37, 4.699, 23.02], [-13.97, 5.53, 25.126], [-11.57, 7.193, 25.126], [-16.37, 3.868, 25.126], [-21.17, 5.53, 25.126], [-18.77, 7.193, 25.126], [-23.57, 3.868, 25.126], [-11.57, 4.699, 25.126], [-23.57, 6.362, 25.126], [-13.97, 3.036, 25.126], [-18.77, 4.699, 25.126], [-16.37, 6.362, 25.126], [-21.17, 3.036, 25.126]]}, "notes_on_the_results": {"warnings": ["By PET-MAD's energies of known phases, these two would react, by 0.06 eV an atom. This is their contact before any new phase has grown."]}, "run_times": ["search of a film's placings with PET-MAD (128 atoms): 69 s on 16 vCPUs (AMD EPYC).", "r²SCAN+rVV10 relaxation of a slab, 5 runs (48 to 128 atoms): 50 to 273 s each on 16 vCPUs (Intel Xeon)."]}